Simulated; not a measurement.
{"formula": "K2Fe(SO4)2·2H2O", "space_group": "P-1", "property": "band gap and magnetic moments under pressure", "method": {"name": "r²SCAN+U (U = 2.5 eV on Fe), from cells of slightly less and more volume with the shape and atoms relaxed, at 0 K", "program": "dft", "known_error": "In our tests of r²SCAN on nine mostly stiff crystals without moments, the gap's dE/d ln V was on average 1.0 eV from the measured one and its dE/dP 7 meV per GPa, though a soft crystal's error per GPa can be many times that, and those tests say nothing of a magnet's slopes."}, "notes": ["The remaining notes are on the crystal's structure and ground state.", "In our tests on oxides, the gap in r²SCAN with a U missed measured ones by 0.5 eV on average, and was about as often too wide as too narrow.", "r²SCAN+U can choose the wrong magnetic order, or give one to a crystal that really has none."], "caution": "Some of these results are doubtful; see the notes after them.", "structure": {"cell": {"a": 6.493, "b": 7.298, "c": 10.683, "alpha": 72.74, "beta": 73.56, "gamma": 69.41}, "sites": [["K", "2i", 0.2091, 0.2484, 0.1004], ["K", "2i", 0.2643, 0.7386, 0.4237], ["Fe", "2i", 0.2489, 0.0246, 0.7512], ["H", "2i", 0.1561, 0.4245, 0.712], ["H", "2i", 0.2748, 0.6498, 0.857], ["H", "2i", 0.352, 0.3288, 0.7945], ["H", "2i", 0.3656, 0.6774, 0.7023], ["S", "2i", 0.2523, 0.7763, 0.075], ["S", "2i", 0.2706, 0.2265, 0.4165], ["O", "2i", 0.0727, 0.3669, 0.3645], ["O", "2i", 0.0997, 0.8799, 0.184], ["O", "2i", 0.143, 0.6561, 0.0424], ["O", "2i", 0.1967, 0.0991, 0.5475], ["O", "2i", 0.2352, 0.7256, 0.7711], ["O", "2i", 0.2864, 0.31, 0.7292], ["O", "2i", 0.3066, 0.9336, 0.9555], ["O", "2i", 0.4017, 0.0904, 0.3211], ["O", "2i", 0.4158, 0.3338, 0.4295], ["O", "2i", 0.4618, 0.6495, 0.1215]], "relaxed_in": "r²SCAN+U (U = 2.5 eV on Fe)", "starting_structure": "a calculated one from the Materials Project"}, "values": {"gap_slope_with_pressure_meV_per_GPa": -15.5, "gap_slope_with_log_volume_eV": 0.57, "least_direct_gap_slope_with_log_volume_eV": 0.53, "log_moment_slope_with_log_volume": 0.0, "hydrostatic_bulk_modulus_GPa": 36.7}, "ground_state": {"method": "r²SCAN+U", "program": "dft", "energy_above_hull_meV_per_atom": 0, "band_gap_eV": 3.64, "magnetic_order": "antiferromagnetic"}, "notes_on_the_results": {"notes": ["With 2% less and more volume (steps of 0.02 in ln V), and the shape and atoms relaxed, in the same magnetic order, the pressure changes by +0.78 and −0.69 GPa, which is a bulk modulus of 36.7 GPa. Each 1% of volume changes a by 0.38%, b by 0.54% and c by 0.21%, and the angles too.", "The r²SCAN+U gap changes by −12 meV when squeezed and by +11 meV when stretched, so dE/d ln V is 0.57 eV and dE/dP is −15.5 meV per GPa.", "The least direct gap changes by −11 meV when squeezed and by +10 meV when stretched, so its dE/d ln V is 0.53 eV and its dE/dP is −14.3 meV per GPa.", "The integral of the spin density's size, which is 0.21 μB per atom, changes by −0.01% when squeezed and by +0.01% when stretched, so d ln m/d ln V is 0.00.", "A slope of under 1 eV in the volume is within the method's error, so even its sign is unsure."]}, "run_times": {"this_property": ["r²SCAN+U relaxation in a fixed cell, 11 runs (38 atoms, 90 k-points, spin-polarised): from 3.4 min (4 steps) to 8.9 min (7 steps) on 16 vCPUs (AMD EPYC), summing to 65 min.", "r²SCAN+U single point with band energies, 3 runs (38 atoms, 90 k-points, bands at 42 k-points, spin-polarised): 1.7 to 2.3 min each on 16 vCPUs (AMD EPYC), summing to 5.9 min.", "Together these used 19 vCPU-hours."]}}